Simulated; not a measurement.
{"formula": "K2Cr3Cl2F6", "space_group": "P2_1/c", "property": "refractive index and optical absorption", "method": {"name": "r²SCAN+U by independent particles, moved to HSE06's gap, without excitons, local fields, phonons or spin–orbit coupling", "program": "dft", "known_error": "We have no test on magnets, and in our tests on 54 other crystals with direct gaps over 1.2 eV, it missed the refractive index measured below the gap by 3% on average."}, "notes": ["In a magnet one shift for all transitions is crude, and those within an ion's own shell, which colour many such crystals, are missing.", "The onsets share the error of HSE06's gap. In our tests on 44 magnetic insulators of 3d metals, HSE06 missed the measured gap, mostly an edge of absorption, by 0.7 eV on average, and was usually too wide.", "The remaining notes are on the crystal's structure and ground state.", "In our tests on five chlorides and bromides, the gap in r²SCAN with a U was up to 1.5 eV too narrow. We have tested no fluoride, whose gap may be several eV too narrow.", "r²SCAN+U can choose the wrong magnetic order, or give one to a crystal that really has none."], "caution": "Some of these results are doubtful; see the notes after them.", "structure": {"cell": {"a": 6.574, "b": 11.192, "c": 7.419, "beta": 122.76}, "sites": [["K", "4e", 0.3013, 0.0491, 0.6405], ["Cr", "2a", 0, 0, 0], ["Cr", "4e", 0.1585, 0.7463, 0.2761], ["Cl", "4e", 0.3374, 0.1701, 0.0333], ["F", "4e", 0.0533, 0.5832, 0.2911], ["F", "4e", 0.1372, 0.6864, 0.0129], ["F", "4e", 0.259, 0.5924, 0.7451]], "relaxed_in": "r²SCAN+U (U = 1 eV on Cr)", "starting_structure": "a measured one from the Crystallography Open Database"}, "values": {"refractive_index_at_long_wavelengths": 1.57, "electronic_permittivity": 2.45, "refractive_index_at_589_nm": 1.58, "refractive_index_at_589_nm_by_polarisation": {"at 10° from c": 1.55, "along b": 1.58, "nearly perpendicular to the bc plane": 1.62}, "birefringence_at_long_wavelengths": 0.059, "birefringence_at_589_nm": 0.065, "abbe_number": 47, "onset_of_direct_absorption_at_1_per_μm_eV": 4.41, "onset_above_band_gap_eV": 0.39, "onset_of_direct_absorption_at_10_per_μm_eV": 5.95, "direct_absorption_at_589_nm_per_μm": 0, "efficiency_of_an_ideal_solar_cell_0.5_μm_thick_by_direct_absorption_percent": 0.0}, "ground_state": {"method": "r²SCAN+U", "program": "dft", "energy_above_hull_meV_per_atom": 0, "magnetic_order": "antiferromagnetic"}, "notes_on_the_results": {"notes": ["Every transition is moved up by 1.88 eV, which makes the least direct gap 4.04 eV, as in HSE06. That is also its band gap, to within 0.02 eV.", "The transition across r²SCAN+U's least direct gap is forbidden or nearly so: its Kane energy 2|p|²/m is under 0.01 eV. The first transition at that point whose mean Kane energy is 1 eV or more lies 2.49 eV higher.", "Direct absorption that is under 1 per μm, but can still matter in a thick piece, begins at the least direct gap of 4.04 eV.", "Some polarisation reaches 1 per μm at 4.05 eV, but from 4.14 to 4.30 eV none does, and only at 5.21 eV do they all. The first polarisation lies along b and the last at 44° from a, 90° apart. In between, the strongest absorption falls back to 0.70 per μm, at 4.26 eV.", "Up to 11 eV, the mean ε₂, smoothed by 0.1 eV, has peaks of 0.99 at 6.2 eV and 2.1 at 9.6 eV.", "A weaker band lies below the main absorption, and the onset at 1 per μm may be either's.", "The remaining notes are on the crystal's structure and ground state.", "The lowest calculated mixture of competing phases rests on the fitted energy of Cr, with which that metal's compounds are usually off by 0.1 eV for each of its atoms, and seldom by over 0.3. Alloys and other metal-rich compounds of Cr are left out in r²SCAN+U, and one of them might lower the mixture."]}, "run_times": {"this_property": ["HSE06 single point with band energies (52 atoms, 8 k-points, bands at 4 k-points, spin-polarised): 1.8 min on 32 vCPUs (AMD EPYC).", "r²SCAN+U single point with independent-particle optics, 2 runs (52 atoms, 48 k-points, spin-polarised): 5.2 min (1 k-point for the optics, 139 empty bands) and 2.0 h (242 empty bands, k·p interpolation between the k-points) on 16 vCPUs (AMD EPYC).", "Together these used 34 vCPU-hours."]}}